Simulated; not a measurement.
{"formula": "Ag2MgSbSe4", "space_group": "I-4", "property": "Mössbauer parameters", "of": {"nucleus": "121Sb"}, "method": {"name": "r²SCAN+rVV10", "program": "dft", "known_error": "In our tests its isomer shifts missed 16 measured ones by 0.5 mm/s on average, and its quadrupole couplings missed 83 measured ones of various elements, three of them Sb's, by 10% in the median."}, "notes": ["The parameters are for atoms at rest. Velocities are for the γ ray of 37.13 keV. The coupling is eQVzz, for the ground level's tabulated quadrupole moment Q of −543 mb (Stone, IAEA, INDC(NDS)-0833, 2021).", "The hyperfine field rests on the calculated magnetic order, leaves out its orbital and dipolar parts, and isn't given as a value. At Sb in Pd₂MnSb it was 15% too large (Phys. Rev. C 13, OSTI 7362589).", "The isomer shift is against InSb, from the density at the nucleus by a straight line that is fitted to the measured shifts of 16 sites. In our tests that line put InSb itself at +0.47 mm/s, and not at zero. How well it ranks similar crystals hasn't been tested.", "Spin–orbit coupling is left out, which can move the gradients at and beside Sb. In our tests it moved some heavy elements' by next to nothing, and Bi's in Bi₂Se₃ by over half.", "The gradients are those of the magnetic state, whose order, uneven filling of the orbitals or slight distortion can give a site a gradient or an asymmetry that the structure's symmetry forbids."], "caution": "Some of these results are doubtful; see the notes after them.", "structure": {"cell": {"a": 6.13, "c": 11.778}, "sites": [["Ag", "2a", 0, 0, 0], ["Ag", "2c", 0, 0.5, 0.25], ["Mg", "2b", 0, 0, 0.5], ["Sb", "2d", 0, 0.5, 0.75], ["Se", "8g", 0.244, 0.2475, 0.3778]], "relaxed_in": "r²SCAN+rVV10", "starting_structure": "a calculated one from the Alexandria database"}, "values": {"sites": {"Sb": {"isomer_shift_mm_per_s": -4.64, "quadrupole_coupling_mm_per_s": 0.49, "Vzz_1e21_V_per_m2": -1.12, "asymmetry": 0, "Vzz_axis": "along c", "contact_hyperfine_field_T": null}}}, "ground_state": {"method": "r²SCAN+rVV10", "program": "dft", "energy_above_hull_meV_per_atom": 123, "magnetic_order": "ferromagnetic", "kind_of_order_is_decided_in_this_method": false}, "notes_on_the_results": {"notes": ["At Sb, a coarser mesh of k-points changes the quadrupole coupling by 0.04 mm/s.", "At Sb the calculation gives a contact hyperfine field of +183.7 T, counted as positive along the crystal's net spin moment.", "By Löwdin's projections, Sb's valence shell holds 1.77 s and 2.48 p electrons, of which the p orbital along the axis of Vzz holds 0.84 electrons, and the two across it 0.82 each on average. These counts move charge from anions to cations, so they compare only between sites with like neighbours, and to about 0.03 electron. In our tests an imbalance of under 0.2 electron followed the gradient poorly. In a few test crystals an s electron was worth about −19 mm/s of shift, and a p electron +1.", "The remaining notes are on the crystal's structure and ground state.", "The magnetic order is undecided, since no order with opposed spins was tried. DFT often gives a metal weak moments that the real one lacks, so this one's may not be real."]}, "run_times": {"this_property": ["r²SCAN+rVV10 single point with electric field gradients, 2 runs (8 atoms, spin-polarised): 1.7 min (864 k-points) and 5.5 min (2,000 k-points) on 16 vCPUs.", "r²SCAN+rVV10 single point (8 atoms, 432 k-points, spin-polarised): 75 s on 16 vCPUs (Intel Xeon).", "Together these used 2.3 vCPU-hours."]}}